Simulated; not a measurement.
{"formula": "Al4SnO7", "space_group": "Pmn2_1", "property": "phonon spectrum", "method": {"name": "harmonic phonons by finite displacements in r²SCAN", "program": "The DFT code for the forces and phonopy 4.13 for the interpolation, with our own scripts for the force constants and sums", "known_error": "In our tests of r²SCAN on insulators without moments, the highest optical frequency at Γ, without any longitudinal shift, was typically 1.3% from the measured one (91 crystals) and the entropy at 298 K 1.2% (62), with nine in ten within about 6 and 4%, but one soft polar mode was 30% too low."}, "notes": ["The force constants are from frozen waves at 8 distinct wavevectors, on a superlattice that is at least 9 Å across.", "The LO–TO splitting is from Born charges and ε∞ found by perturbation theory with r²SCAN.", "The optical frequencies at Γ are without the shift of the longitudinal modes.", "On a superlattice under 10 Å across the displacements may be off by 5% or more, since it has few of the long waves on which they rest.", "The sums over the modes are given whether or not the crystal survives to each temperature, and leave out anharmonicity and thermal expansion.", "An instability between the calculated wavevectors could be missed, as could a weak one to a uniform strain.", "The Debye temperature is that of a Debye spectrum with the same mean frequency, and can lie far from the usual one, which rests on the sound waves.", "The dispersion's lines are in the reciprocal axes of the conventional cell, and run from Γ up to the wave that doubles the primitive cell. A point with * is interpolated, which is least sure for the lowest branches, and can make a real mode imaginary. At ζ = 0 the longitudinal modes have their shift for that direction. On a superlattice under 10 Å across, a low mode with * can be off by half or more, as one was in our test of HfVGe.", "Wavevectors q are in the reciprocal axes of the conventional cell.", "The values leave out spin–orbit coupling.", "The remaining notes are on the crystal's structure and ground state.", "The gap in r²SCAN is typically 20 to 30% too narrow, by our tests."], "values": {"has_imaginary_modes": false, "highest_frequency_cm-1": 1013, "optical_frequencies_at_gamma_cm-1": [55, 87, 96, 98, 129, 131, 134, 142, 151, 157, 160, 170, 179, 186, 191, 216, 218, 224, 227, 280, 282, 290, 297, 310, 315, 326, 344, 348, 363, 367, 381, 383, 396, 425, 432, 433, 438, 478, 488, 528, 549, 587, 602, 602, 631, 640, 644, 646, 670, 676, 691, 699, 701, 702, 714, 720, 730, 740, 759, 761, 772, 773, 816, 825, 838, 960, 961, 961, 1004], "highest_longitudinal_frequency_at_gamma_cm-1": 1013, "frequencies_at_zone_boundary_cm-1": {"q = (1/2, 0, 0)": [37, 37, 48, 48, 74, 74, 121, 121, 130, 130, 144, 144, 160, 160, 177, 177, 195, 195, 212, 212, 232, 232, 281, 281, 299, 299, 305, 305, 336, 336, 357, 357, 374, 374, 397, 397, 429, 429, 437, 437, 483, 483, 539, 539, 602, 602, 630, 630, 638, 638, 664, 664, 685, 685, 701, 701, 711, 711, 726, 726, 760, 760, 765, 765, 814, 814, 837, 837, 961, 961, 1004, 1004], "q = (1/2, 0, 1/2)": [64, 64, 73, 73, 98, 98, 114, 114, 141, 141, 158, 158, 168, 168, 179, 179, 202, 202, 221, 221, 228, 228, 273, 273, 286, 286, 311, 311, 325, 325, 334, 334, 357, 357, 378, 378, 414, 414, 444, 444, 491, 491, 516, 516, 596, 596, 621, 621, 636, 636, 667, 667, 683, 683, 702, 702, 727, 727, 752, 752, 767, 767, 781, 781, 804, 804, 833, 833, 975, 975, 994, 994], "q = (0, 1/2, 0)": [65, 79, 81, 82, 90, 97, 104, 122, 122, 131, 148, 149, 163, 173, 181, 197, 207, 218, 229, 237, 245, 257, 258, 260, 268, 273, 305, 312, 316, 325, 364, 364, 371, 387, 395, 398, 404, 423, 438, 462, 471, 484, 486, 491, 576, 595, 599, 599, 649, 663, 663, 669, 695, 697, 717, 727, 727, 730, 736, 747, 748, 756, 784, 787, 796, 833, 840, 846, 952, 962, 966, 977], "q = (0, 0, 1/2)": [70, 70, 82, 82, 90, 90, 107, 107, 134, 134, 161, 161, 172, 172, 191, 191, 193, 193, 218, 218, 231, 231, 268, 268, 287, 287, 310, 310, 323, 323, 336, 336, 355, 355, 379, 379, 415, 415, 443, 443, 495, 495, 511, 511, 599, 599, 614, 614, 647, 647, 659, 659, 684, 684, 700, 700, 732, 732, 751, 751, 768, 768, 774, 774, 812, 812, 829, 829, 975, 975, 994, 994], "q = (1/2, 1/2, 0)": [73, 73, 76, 76, 97, 97, 112, 112, 135, 135, 153, 153, 155, 155, 190, 190, 207, 207, 243, 243, 252, 252, 255, 255, 274, 274, 310, 310, 321, 321, 353, 353, 382, 382, 396, 396, 414, 414, 462, 462, 472, 472, 488, 488, 582, 582, 603, 603, 645, 645, 684, 684, 691, 691, 720, 720, 729, 729, 740, 740, 760, 760, 771, 771, 822, 822, 842, 842, 956, 956, 972, 972], "q = (1/2, 1/2, 1/2)": [81, 81, 96, 96, 101, 101, 127, 127, 158, 158, 173, 173, 187, 187, 195, 195, 203, 203, 236, 236, 242, 242, 256, 256, 282, 282, 296, 296, 305, 305, 308, 308, 329, 329, 374, 374, 420, 420, 433, 433, 518, 518, 527, 527, 561, 561, 586, 586, 657, 657, 685, 685, 705, 705, 729, 729, 731, 731, 746, 746, 748, 748, 791, 791, 812, 812, 830, 830, 971, 971, 981, 981], "q = (0, 1/2, 1/2)": [89, 89, 93, 93, 98, 98, 135, 135, 144, 144, 179, 179, 181, 181, 200, 200, 201, 201, 236, 236, 240, 240, 260, 260, 283, 283, 293, 293, 305, 305, 313, 313, 327, 327, 370, 370, 418, 418, 438, 438, 519, 519, 527, 527, 570, 570, 572, 572, 667, 667, 680, 680, 706, 706, 720, 720, 738, 738, 741, 741, 755, 755, 787, 787, 817, 817, 828, 828, 970, 970, 981, 981]}, "dispersion_cm-1": {"(ζ, 0, 0)": {"ζ = 0": [0, 0, 0, 56, 87, 95, 99, 131, 134, 142, 146, 151, 157, 160, 170, 179, 186, 191, 216, 222, 224, 227, 280, 282, 290, 297, 310, 315, 326, 344, 354, 363, 367, 381, 383, 409, 425, 432, 433, 438, 478, 487, 528, 549, 602, 603, 621, 631, 644, 646, 654, 670, 676, 691, 699, 702, 709, 714, 720, 730, 759, 759, 761, 772, 812, 816, 836, 838, 960, 961, 1004, 1004], "ζ = 1/4*": [19, 24, 39, 51, 71, 91, 110, 129, 134, 135, 145, 148, 153, 163, 167, 185, 191, 191, 212, 218, 228, 231, 279, 283, 293, 300, 309, 309, 330, 342, 354, 361, 368, 379, 388, 405, 426, 431, 435, 438, 479, 486, 532, 546, 602, 602, 623, 632, 641, 642, 658, 669, 679, 690, 700, 702, 709, 712, 722, 729, 760, 760, 761, 770, 813, 816, 836, 838, 960, 961, 1004, 1004], "ζ = 1/2": [37, 37, 48, 48, 74, 74, 121, 121, 130, 130, 144, 144, 160, 160, 177, 177, 195, 195, 212, 212, 232, 232, 281, 281, 299, 299, 305, 305, 336, 336, 357, 357, 374, 374, 397, 397, 429, 429, 437, 437, 483, 483, 539, 539, 602, 602, 630, 630, 638, 638, 664, 664, 685, 685, 701, 701, 711, 711, 726, 726, 760, 760, 765, 765, 814, 814, 837, 837, 961, 961, 1004, 1004]}, "(0, ζ, 0)": {"ζ = 0": [0, 0, 0, 56, 87, 96, 98, 129, 134, 142, 142, 151, 160, 165, 179, 180, 186, 191, 216, 218, 224, 228, 280, 282, 290, 310, 312, 315, 326, 344, 348, 363, 367, 381, 396, 398, 432, 433, 435, 438, 478, 487, 528, 550, 587, 603, 618, 631, 640, 645, 646, 670, 677, 691, 699, 701, 702, 720, 730, 740, 757, 759, 772, 773, 809, 825, 838, 855, 960, 961, 961, 1010], "ζ = 1/4*": [39, 56, 70, 79, 81, 90, 114, 128, 129, 132, 150, 152, 163, 168, 172, 180, 191, 201, 216, 222, 242, 256, 261, 271, 275, 295, 308, 308, 332, 336, 343, 374, 380, 385, 399, 400, 405, 429, 435, 458, 473, 481, 507, 522, 584, 590, 600, 612, 643, 656, 668, 668, 687, 694, 712, 715, 719, 726, 730, 743, 756, 761, 771, 782, 800, 828, 843, 849, 954, 961, 965, 992], "ζ = 1/2": [65, 79, 81, 82, 90, 97, 104, 122, 122, 131, 148, 149, 163, 173, 181, 197, 207, 218, 229, 237, 245, 257, 258, 260, 268, 273, 305, 312, 316, 325, 364, 364, 371, 387, 395, 398, 404, 423, 438, 462, 471, 484, 486, 491, 576, 595, 599, 599, 649, 663, 663, 669, 695, 697, 717, 727, 727, 730, 736, 747, 748, 756, 784, 787, 796, 833, 840, 846, 952, 962, 966, 977]}, "(0, 0, ζ)": {"ζ = 0": [0, 0, 0, 56, 87, 95, 98, 129, 131, 134, 145, 155, 157, 160, 170, 179, 186, 191, 216, 218, 224, 227, 280, 283, 290, 297, 315, 315, 326, 348, 363, 367, 368, 382, 383, 396, 425, 433, 438, 443, 478, 487, 528, 549, 587, 602, 603, 631, 640, 644, 646, 670, 676, 699, 699, 701, 714, 720, 721, 740, 759, 761, 767, 773, 805, 816, 825, 838, 960, 961, 1004, 1013], "ζ = 1/4*": [43, 43, 77, 86, 86, 93, 104, 122, 132, 134, 136, 159, 160, 172, 174, 186, 190, 192, 205, 218, 228, 241, 267, 280, 284, 294, 303, 320, 322, 340, 341, 351, 371, 379, 387, 398, 408, 415, 432, 456, 478, 481, 528, 541, 587, 591, 604, 627, 639, 646, 648, 675, 686, 690, 693, 703, 730, 731, 740, 745, 762, 764, 764, 778, 808, 815, 823, 835, 966, 971, 992, 1007], "ζ = 1/2": [70, 70, 82, 82, 90, 90, 107, 107, 134, 134, 161, 161, 172, 172, 191, 191, 193, 193, 218, 218, 231, 231, 268, 268, 287, 287, 310, 310, 323, 323, 336, 336, 355, 355, 379, 379, 415, 415, 443, 443, 495, 495, 511, 511, 599, 599, 614, 614, 647, 647, 659, 659, 684, 684, 700, 700, 732, 732, 751, 751, 768, 768, 774, 774, 812, 812, 829, 829, 975, 975, 994, 994]}}, "density_of_states": {"bin_width_cm-1": 100, "percent_of_modes": [8, 15, 14, 13, 8, 7, 10, 14, 5, 5, 0]}, "mean_frequency_cm-1": 454, "mean_frequency_by_element_cm-1": {"Al": 476, "Sn": 121, "O": 488}, "debye_temperature_of_the_mean_frequency_K": 870, "widest_gap_cm-1": 97, "branch_groups": [{"branches": 44, "range_cm-1": [0, 550], "kinetic_energy_percent": {"O": 54, "Al": 32, "Sn": 14}}, {"branches": 24, "range_cm-1": [561, 855], "kinetic_energy_percent": {"O": 63, "Al": 37}}, {"branches": 4, "range_cm-1": [952, 1013], "kinetic_energy_percent": {"O": 74, "Al": 25}}], "zero_point_energy_meV_per_atom": 84.3, "vibrational_free_energy_meV_per_atom": {"50 K": 84, "100 K": 83, "200 K": 75, "298 K": 61, "600 K": -13, "1000 K": -164}, "vibrational_entropy_J_per_K_mol_atoms": {"50 K": 1.1, "100 K": 4.1, "200 K": 10.5, "298 K": 16.4, "600 K": 30.2, "1000 K": 42.0}, "isochoric_heat_capacity_J_per_K_mol_atoms": {"50 K": 2.5, "100 K": 6.4, "200 K": 12.6, "298 K": 16.7, "600 K": 22.1, "1000 K": 23.8}, "isochoric_specific_heat_at_298_K_J_per_g_K": 0.593, "mean_on_site_force_constant_N_per_m": {"Al": 456, "Sn": 146, "O": 292}, "rms_displacement_along_one_axis_at_298_K_Å": {"Al": 0.076, "Sn": 0.089, "O": 0.095}, "rms_displacement_along_one_axis_at_0_K_Å": {"Al": 0.045, "Sn": 0.038, "O": 0.058}, "rms_displacement_by_axis_at_298_K_Å": {"Al": {"a": 0.076, "b": 0.074, "c": 0.08}, "Sn": {"a": 0.088, "b": 0.091, "c": 0.087}, "O": {"a": 0.092, "b": 0.096, "c": 0.096}}}, "structure": {"cell": {"a": 12.64, "b": 5.177, "c": 4.966}, "sites": [["Al", "4b", 0.1207, 0.1699, 0], ["Al", "4b", 0.2443, 0.6732, 0.0139], ["Sn", "2a", 0, 0.6663, 0.3401], ["O", "2a", 0, 0.3104, 0.1005], ["O", "4b", 0.1237, 0.8375, 0.0835], ["O", "4b", 0.1479, 0.1957, 0.6646], ["O", "4b", 0.2199, 0.3643, 0.1676]], "relaxed_in": "r²SCAN", "starting_structure": "a calculated one from the Alexandria database"}, "ground_state": {"method": "r²SCAN", "program": "dft", "energy_above_hull_meV_per_atom": 110, "magnetic_order": "none"}, "notes_on_the_results": {"notes": ["The zone's boundary is listed only where a wave doubles the cell. The softest mode there has 34% of its kinetic energy on Sn, 33% on O and 33% on Al, and moves the atoms mostly along c."]}, "run_times": {"this_property": ["r²SCAN single point (24 atoms, 64 k-points): 33 s on 4 vCPUs (AMD EPYC).", "r²SCAN single point, 167 runs: from 9 s (24 atoms, 64 k-points) to 28 s (48 atoms, 32 k-points) on 16 vCPUs (AMD EPYC), summing to 56 min.", "r²SCAN DFPT permittivity and Born charges with their ground state (24 atoms, 32 k-points, further k-points of its own for the field's response): 15 s on 16 vCPUs (AMD EPYC).", "phonopy, phonon spectrum and thermal properties from given force constants (24 atoms): 6 s on 4 vCPUs (AMD EPYC).", "phonopy, phonon density of states from given force constants (24 atoms): 3 s on 4 vCPUs (AMD EPYC).", "phonopy, phonon dispersion from given force constants (24 atoms): 2 s on 4 vCPUs (AMD EPYC).", "Together these used 15 vCPU-hours."]}}